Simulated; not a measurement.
{"series": "Binding of C₂H₄NO₂⁻, to give Co(II) with n × glycinate, at a net charge of +2 − n", "what_changes": "the number of ligands, n", "about": "These values are gathered from the members' own records, and the series may have further members that aren't given here. A pair of members is compared in the methods that have both. The methods disagree on it if two put it in opposite orders, each by more than any stated margin, and it's otherwise too close to tell if one is within that margin. Signs are counted likewise. A percentage is null where the mean size is within the margin. Agreement between methods doesn't show that they're right.", "quantities": [{"quantity": "log₁₀ K of binding, with 12 outer waters", "methods_and_checks": ["Single points in def2-TZVPD and SMD water, with any CCSD(T) in a local approximation (DLPNO) and near its basis limit, on B3LYP-D4's structures and vibrations of the lowest forms that a learned potential proposed, at 25 °C. Any CCSD(T) has ωB97M-V's outer waters. All methods share their arrangements, which scatter by about 6 kJ/mol a solute, so small differences between members may be chance. Against 553 binding constants that were measured, or follow from measured constants, ωB97M-V's values with 12 outer waters were 2.5 powers of ten off on average (50% of their mean size), with a mean error of +1.8. The other methods' average misses were: PBE0-D3(BJ) 3.3, r²SCAN-D4 2.9, CCSD(T) 2.5 (on 131). Between like-charged cases that differ only in the ion or the ligand, the 2741 changes were off by 67% of their measured mean size, and 92% of the 1754 of a power of ten or more had the right sign. Within one oxidation state, the 2708 changes were off by 67% of their measured mean size, and 92% of the 1736 of a power of ten or more had the right sign. The check of ωB97M-V, whose marks were 2 powers of ten, 50% and 85%, was missed."], "members": [{"member": "n = 1", "note": "[Co(H₂O)₆]²⁺ + C₂H₄NO₂⁻ ⇌ [Co(C₂H₄NO₂)(H₂O)₄]⁺ + 2 H₂O.", "ωB97M-V": 6.7, "PBE0-D3(BJ)": 8.0, "r²SCAN-D4": 6.7}, {"member": "n = 2", "note": "[Co(C₂H₄NO₂)(H₂O)₄]⁺ + C₂H₄NO₂⁻ ⇌ [Co(C₂H₄NO₂)₂(H₂O)₂] + 2 H₂O.", "ωB97M-V": 5.4, "PBE0-D3(BJ)": 6.0, "r²SCAN-D4": 4.9}, {"member": "n = 3", "note": "[Co(C₂H₄NO₂)₂(H₂O)₂] + C₂H₄NO₂⁻ ⇌ [Co(C₂H₄NO₂)₃]⁻ + 2 H₂O.", "ωB97M-V": 3.7, "PBE0-D3(BJ)": 3.8, "r²SCAN-D4": 2.7}], "agreement": {"margin": 0.5, "all methods": {"on_each_member's_sign": {"agree": 3, "disagree": 0}, "on_each_pair's_order": {"agree": 3, "disagree": 0}}, "PBE0-D3(BJ) against ωB97M-V": {"on_each_member's_sign": {"agree": 3, "disagree": 0}, "on_each_pair's_order": {"agree": 3, "disagree": 0}, "mean_difference": 0.667, "mean_absolute_difference_as_percent_of_the_mean_size": 12.7, "mean_absolute_difference_in_changes_between_members_as_percent_of_their_mean_size": 40.0}, "r²SCAN-D4 against ωB97M-V": {"on_each_member's_sign": {"agree": 3, "disagree": 0}, "on_each_pair's_order": {"agree": 3, "disagree": 0}, "mean_difference": -0.5, "mean_absolute_difference_as_percent_of_the_mean_size": 9.5, "mean_absolute_difference_in_changes_between_members_as_percent_of_their_mean_size": 33.3}}}, {"quantity": "log₁₀ K of binding, with no outer waters", "methods_and_checks": ["Single points in def2-TZVPD and SMD water, with any CCSD(T) in a local approximation (DLPNO) and near its basis limit, on B3LYP-D4's structures and vibrations of the lowest forms that a learned potential proposed, at 25 °C. Each species' form was chosen by ωB97M-V, allowing for outer waters, and so needn't be its lowest without them, or in another method. Against 553 binding constants that were measured, or follow from measured constants, ωB97M-V's values with no outer waters were 9.3 powers of ten off on average (185% of their mean size), with a mean error of +9.3. The other methods' average misses were: PBE0-D3(BJ) 10.0, r²SCAN-D4 10.1, LC-ωPBE-D3(BJ) 10.4, CCSD(T) 9.1 (on 188). Between like-charged cases that differ only in the ion or the ligand, the 2741 changes were off by 121% of their measured mean size, and 93% of the 1754 of a power of ten or more had the right sign. Within one oxidation state, the 2708 changes were off by 120% of their measured mean size, and 93% of the 1736 of a power of ten or more had the right sign. The check of ωB97M-V, whose marks were 2 powers of ten, 50% and 85%, was missed."], "members": [{"member": "n = 1", "note": "[Co(H₂O)₆]²⁺ + C₂H₄NO₂⁻ ⇌ [Co(C₂H₄NO₂)(H₂O)₄]⁺ + 2 H₂O.", "ωB97M-V": 13.1, "PBE0-D3(BJ)": 13.8, "r²SCAN-D4": 13.5, "LC-ωPBE-D3(BJ)": 14.7}, {"member": "n = 2", "note": "[Co(C₂H₄NO₂)(H₂O)₄]⁺ + C₂H₄NO₂⁻ ⇌ [Co(C₂H₄NO₂)₂(H₂O)₂] + 2 H₂O.", "ωB97M-V": 9.7, "PBE0-D3(BJ)": 10.1, "r²SCAN-D4": 9.9, "LC-ωPBE-D3(BJ)": 11.0}, {"member": "n = 3", "note": "[Co(C₂H₄NO₂)₂(H₂O)₂] + C₂H₄NO₂⁻ ⇌ [Co(C₂H₄NO₂)₃]⁻ + 2 H₂O.", "ωB97M-V": 9.4, "PBE0-D3(BJ)": 9.8, "r²SCAN-D4": 9.5, "LC-ωPBE-D3(BJ)": 10.7}], "agreement": {"margin": 0.5, "all methods": {"on_each_member's_sign": {"agree": 3, "disagree": 0}, "on_each_pair's_order": {"agree": 2, "disagree": 0, "too_close_to_tell": 1}}, "PBE0-D3(BJ) against ωB97M-V": {"on_each_member's_sign": {"agree": 3, "disagree": 0}, "on_each_pair's_order": {"agree": 2, "disagree": 0, "too_close_to_tell": 1}, "mean_difference": 0.5, "mean_absolute_difference_as_percent_of_the_mean_size": 4.7, "mean_absolute_difference_in_changes_between_members_as_percent_of_their_mean_size": 8.1}, "r²SCAN-D4 against ωB97M-V": {"on_each_member's_sign": {"agree": 3, "disagree": 0}, "on_each_pair's_order": {"agree": 2, "disagree": 0, "too_close_to_tell": 1}, "mean_difference": 0.233, "mean_absolute_difference_as_percent_of_the_mean_size": 2.2, "mean_absolute_difference_in_changes_between_members_as_percent_of_their_mean_size": 8.1}, "LC-ωPBE-D3(BJ) against ωB97M-V": {"on_each_member's_sign": {"agree": 3, "disagree": 0}, "on_each_pair's_order": {"agree": 2, "disagree": 0, "too_close_to_tell": 1}, "mean_difference": 1.4, "mean_absolute_difference_as_percent_of_the_mean_size": 13.0, "mean_absolute_difference_in_changes_between_members_as_percent_of_their_mean_size": 8.1}}}, {"quantity": "the product's shortest bond from the centre to that ligand, in Å", "methods_and_checks": ["B3LYP-D4 in C-PCM water, with no outer waters. Each species' form was chosen by ωB97M-V, allowing for outer waters, and so needn't be its lowest without them, or in another method."], "members": [{"member": "n = 1", "note": "In [Co(C₂H₄NO₂)(H₂O)₄]⁺.", "B3LYP-D4": 2.068}, {"member": "n = 2", "note": "In [Co(C₂H₄NO₂)₂(H₂O)₂].", "B3LYP-D4": 2.092}, {"member": "n = 3", "note": "In [Co(C₂H₄NO₂)₃]⁻.", "B3LYP-D4": 2.124}]}]}